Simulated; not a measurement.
{"formula": "Tl6Fe3Br14", "space_group": "P1", "property": "Bader charges", "method": {"name": "r²SCAN+U+rVV10 (U = 2.5 eV on Fe), with Bader's analysis of the density", "program": "our DFT code", "known_error": "In our tests on over 100 crystals, our DFT code's and VASP's mean charges of an element differed by 0.01 e in the median, and by about 0.3 e at most, in perchlorates, where our DFT code's match a calculation with all the electrons."}, "notes": ["Sites are numbered by element in the order of the structure's list, and are given only where an element's atoms differ by 0.05 e or more.", "A Bader charge is not an oxidation state: in a salt it's usually smaller, and in an alloy it also counts how the atoms share the space.", "Our own script averages the atoms' charges, and gives any maximum of the density on a bond between two like atoms of a non-metal or metalloid to those atoms.", "The values leave out spin–orbit coupling.", "The remaining notes are on the crystal's structure and ground state.", "In our tests on five chlorides and bromides, the gap in r²SCAN with a U was up to 1.5 eV too narrow.", "r²SCAN+U+rVV10 can choose the wrong magnetic order, or give one to a crystal that really has none.", "With a U, an order of the d orbitals can distort a crystal far more than it really does."], "caution": "The crystal's structure or ground state is in some doubt; see the notes after the results.", "values": {"mean_charges_e": {"Tl": 0.7, "Fe": 1.36, "Br": -0.59}, "charges_of_unlike_sites_e": {"Fe1": 1.41, "Fe2": 1.25, "Fe3": 1.41, "Br1": -0.65, "Br2": -0.65, "Br3": -0.65, "Br4": -0.55, "Br5": -0.55, "Br6": -0.54, "Br7": -0.55, "Br8": -0.65, "Br9": -0.65, "Br10": -0.65, "Br11": -0.55, "Br12": -0.55, "Br13": -0.55, "Br14": -0.55}, "mean_basin_volumes_Å3": {"Tl": 31.4, "Fe": 12.3, "Br": 37.2}}, "structure": {"cell": {"a": 6.318, "b": 11.661, "c": 11.672, "alpha": 60.52, "beta": 89.93, "gamma": 89.92}, "sites": [["Tl", "1a", 0, 0, 0], ["Tl", "1a", 0.001, 0.4296, 0.0963], ["Tl", "1a", 0.5218, 0.7851, 0.8718], ["Tl", "1a", 0.5228, 0.3016, 0.4424], ["Tl", "1a", 0.525, 0.8685, 0.3542], ["Tl", "1a", 0.999, 0.5217, 0.5742], ["Fe", "1a", 0.0868, 0.9849, 0.5557], ["Fe", "1a", 0.2584, 0.651, 0.2234], ["Fe", "1a", 0.5696, 0.3171, 0.8906], ["Br", "1a", 0.028, 0.4283, 0.3655], ["Br", "1a", 0.0278, 0.7313, 0.9997], ["Br", "1a", 0.0298, 0.7879, 0.3015], ["Br", "1a", 0.1986, 0.3171, 0.8896], ["Br", "1a", 0.2052, 0.1161, 0.3369], ["Br", "1a", 0.2071, 0.7663, 0.6398], ["Br", "1a", 0.2075, 0.0715, 0.689], ["Br", "1a", 0.488, 0.5165, 0.1424], ["Br", "1a", 0.4885, 0.5678, 0.4477], ["Br", "1a", 0.4884, 0.8751, 0.0828], ["Br", "1a", 0.6911, 0.1833, 0.1082], ["Br", "1a", 0.6917, 0.5347, 0.8104], ["Br", "1a", 0.6943, 0.2345, 0.7544], ["Br", "1a", 0.7155, 0.9848, 0.5568]], "relaxed_in": "r²SCAN+U+rVV10 (U = 2.5 eV on Fe)", "starting_structure": "a calculated one from the Alexandria database"}, "ground_state": {"method": "r²SCAN+U+rVV10", "program": "our DFT code", "energy_above_hull_meV_per_atom": 24, "magnetic_order": "ferrimagnetic"}, "notes_on_the_results": {"notes": ["The remaining notes are on the crystal's structure and ground state.", "The crystal's relaxation began in space group P3 with 23 atoms in the primitive cell, and didn't keep that symmetry."]}, "run_times": {"this_property": ["Our DFT code, r²SCAN+U+rVV10 single point with Bader charges (23 atoms, 60 k-points, spin-polarised): 4.0 min on 16 vCPUs (Intel Xeon)."]}}